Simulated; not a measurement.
{"formula": "In2Ga", "space_group": "I4/mcm", "property": "Bader charges", "method": {"name": "r²SCAN, with Bader's analysis of the density", "program": "our DFT code", "known_error": "In our tests on over 100 crystals, our DFT code's and VASP's mean charges of an element differed by 0.01 e in the median, and by about 0.3 e at most, in perchlorates, where our DFT code's match a calculation with all the electrons."}, "notes": ["A Bader charge is not an oxidation state: in a salt it's usually smaller, and in an alloy it also counts how the atoms share the space.", "Our own script averages the atoms' charges, and gives any maximum of the density on a bond between two like atoms of a non-metal or metalloid to those atoms.", "Electrons between the atoms, as in an electride, count as an atom's unless the density has a maximum there."], "values": {"mean_charges_e": {"In": 0.12, "Ga": -0.25}, "mean_basin_volumes_Å3": {"In": 25.5, "Ga": 20.4}}, "structure": {"cell": {"a": 7.127, "c": 5.623}, "sites": [["In", "8h", 0.154, 0.654, 0], ["Ga", "4a", 0, 0, 0.25]], "relaxed_in": "r²SCAN", "starting_structure": "a calculated one from the Alexandria database"}, "ground_state": {"method": "r²SCAN", "program": "our DFT code", "energy_above_hull_meV_per_atom": 54, "magnetic_order": "none"}, "run_times": {"this_property": ["Our DFT code, r²SCAN single point with Bader charges (6 atoms, 9×9×9 k-mesh): 15 s on 4 vCPUs (AMD EPYC)."]}}